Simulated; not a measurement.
{"fragment": "CH3CH2O", "formula": "C2H5O", "covered_by": "Me-amd*, 4 in the cell, or 2.5 a nm²", "abbreviations": {"Me-amd": "N,N'-dimethylacetamidinate, C4H9N2"}, "face": "Rh(111)", "about": "Part of a network of reactions for the thermal atomic layer deposition of Rh on itself. The slab was cut from the crystal at rev-vdW-DF2's lattice (a = 3.811 Å), and is 6.6 Å thick, with its lowest 50% of atoms held. In rev-vdW-DF2's tests of this slab with Cl, CO and an adatom, a finer k-mesh than the energies' moved an energy of adsorption by up to 0.01 eV (0.6%), a wider cell (where the site was the same) by 0.04 eV (2.1%), and more held layers by 0.06 eV (3.0%), where the percentages are of those energies' mean size. The clean slab has no moment in rev-vdW-DF2, but r²SCAN+rVV10 has a magnetic state that is 3 meV an atom lower, which isn't used.", "method": "Plane-wave PAW DFT in our DFT code. rev-vdW-DF2 made the structures and vibrations, from starts that learned potentials proposed, and r²SCAN+rVV10, optB88-vdW and RPBE are single points on those structures. optB88-vdW is close kin to rev-vdW-DF2, so their agreement shows little. RPBE has no dispersion, so it binds large fragments too weakly, to the slab and to each other. A star marks what is adsorbed. Energies are electronic, with no zero-point energy unless they say so. PET-MAD ran with D3 dispersion. The slab is Rh100, with its lowest 50 atoms held, in a cell of 1.57 nm² by 25 Å, with a dipole correction. Its k-mesh is 2×2 shifted for structures and 3×3 for energies, which are extrapolated from a Gaussian smearing of 0.2 eV. Each energy had a search for lower electronic states. rev-vdW-DF2's also tested for a magnet, and the other methods have spin only where it found one. In a bond or a structure the slab's atoms are marked (s) and the layer's (l), and z is from the slab's highest atom under the layer alone. Atoms count as bonded within 1.22 times the sum of their covalent radii plus 0.1 Å, and hollows of different stacking aren't told apart. Wavenumbers are with the slab held still, so by the reduced mass the stretch of a bond to one of its atoms is too low, by up to about half where that atom is much the lighter. The layer is held still too, so the stretch of a heavy atom's bond to one of its light atoms can be several times too low. The layer's copies are spectators, and whatever the equation names is added to them. Every structure has that same count, which stay whole on the slab but are arranged anew, and its energy is taken against the layer alone, as its own search arranged it, which needn't be the lowest way. What is added can squeeze the spectators into the rest of a small cell, which can cost more than on a wide face at this coverage. Only a metal atom that is added, bare or in a complex, may bond to spectators, and not if one of its ligands is their like. Any other bond to one counts as another species, and so as another step. Whether such a layer would form, or last at a process's temperature, isn't tested here.", "the_layer_alone_in_rev-vdW-DF2": {"copies_by_their_bonds": {"N to 1 Rh (×2)": 4}}, "known_errors": ["Against 9 binding energies of H, O and small molecules on Ru, Rh and Ir, derived from measurements, the mean absolute error was 0.33 eV (29% of the mean size) in rev-vdW-DF2, 0.49 (43%) in r²SCAN+rVV10, 0.33 (29%) in optB88-vdW and 0.29 (25%) in RPBE. In rev-vdW-DF2, all of them were too strong. RPBE's error is mostly that of NH₃ and two alkanes, which it binds too weakly or not at all. In rev-vdW-DF2, 7 differences between them of over 0.2 eV (0.61 on average) were 25% off, and 100% had the right sign. So rev-vdW-DF2 missed our pass mark (0.2 eV and 25%, with differences under 50% off and 85% right in sign). Trends between faces are barely tested. No measured case had a halogen, a precursor or a large ligand, or was on Mo or a compound.", "That check is of clean faces. Among spectators only two values were checked, water's binding among O on Ru and CO's barrier to burning among O on Rh (with 0.44 of a layer, against the measured 0.5), and the mean absolute error was 0.18 eV (20% of the mean size) in rev-vdW-DF2, 0.33 (37%) in r²SCAN+rVV10, 0.18 (21%) in optB88-vdW and 0.27 (30%) in RPBE. These are too few for a pass.", "A lower arrangement may exist. A fragment that is no step's reactant has seldom had such a start.", "Of 161 random states and tops on covered faces, a search twice as long from another seed found one lower by over 0.1 eV for 29 (18%), by 1.12 eV at most, and only a higher one for 25. It found one for 1 of the 2 that had none.", "In 14 random cases with no spin in the narrower cells, VASP's r²SCAN+rVV10 gave the saddles' heights over their two ends within 0.008 eV of this program's on average (1.0% of their mean size), and 0.04 eV at worst."], "search": "The learned potential PET-MAD relaxed 73 starts, and then 32 changes to the lowest. Some were set aside, as it broke up (3 starts); it bonded to a spectator (1 start); a spectator broke up (1 start). Another learned potential relaxed the lowest again. DFT relaxed 4 of the proposed structures.", "reaction": "2 CH4(g) + H2O(g) → CH3CH2O* + 2.5 H2(g)", "its_energy_eV": {"covered": {"rev-vdW-DF2": 1.25, "r²SCAN+rVV10": 1.22, "optB88-vdW": 1.09, "RPBE": 2.87, "range": "1.78 eV, 111% of their mean size (0.16 eV without RPBE)", "signs": "agree"}, "clean": {"rev-vdW-DF2": 1.19, "r²SCAN+rVV10": 1.19, "optB88-vdW": 1.1, "RPBE": 2.33}}, "rise_from_the_clean_face_eV": {"rev-vdW-DF2": 0.06, "r²SCAN+rVV10": 0.04, "optB88-vdW": -0.01, "RPBE": 0.54, "range": "0.55 eV, 338% of their mean size (0.07 eV without RPBE)", "signs": "too near zero to tell"}, "in_rev-vdW-DF2": {"bonded": "O to 3 Rh", "bonded_on_the_clean_face": "O to 3 Rh", "bonds_to_the_slab_Å": {"O8–Rh(s)": [2.15, 2.15, 2.22]}, "own_bonds_Å": {"C1–H2": 1.1, "C1–H3": 1.1, "C1–H4": 1.1, "C1–C5": 1.52, "C5–H6": 1.1, "C5–H7": 1.11, "C5–O8": 1.43}, "bader_charge_e": -0.46, "bader_charges_e": {"C1": 0.01, "H2": -0.02, "H3": 0.02, "H4": 0.01, "C5": 0.5, "H6": 0.0, "H7": 0.0, "O8": -0.98}, "work_function_eV": {"the_layer_alone": 3.09, "with_it": 3.02}, "wavenumbers_cm-1": "77 96 124 174 236 284 320 471 779 857 1004 1070 1112 1238 1310 1338 1411 1419 1435 2907 2909 2946 2979 3003", "to_the_nearest_spectators_Å": ["H4–H(l) 2.20", "H6–C(l) 2.62", "H3–N(l) 2.70"], "structure_Å": "C1 0.00 0.00 3.16; H2 -0.13 -0.06 4.25; H3 0.45 -0.94 2.80; H4 -0.99 0.10 2.68; C5 0.88 1.18 2.80; H6 0.44 2.13 3.16; H7 1.89 1.07 3.23; O8 1.03 1.30 1.38; Rh(s) 1.06 -0.24 -0.12; Rh(s) -0.30 2.09 -0.11; Rh(s) 2.46 2.12 -0.11; H(l) -3.03 0.49 3.40; C(l) -0.21 4.61 2.68; N(l) 2.57 -2.42 2.03"}, "notes": ["Some of the clean face's values are from a cell of another width."], "run_times": ["a search for a fragment's layers with the learned potential PET-MAD (220 atoms): 6,507 s on 16 vCPUs (AMD EPYC).", "anneals by molecular dynamics, and relaxations with a learned potential, and not DFT (160 atoms): 91 s on one shared H100.", "relaxations with a learned potential, and not DFT, 2 runs (160 to 168 atoms): 1 to 2 s each on one shared H100.", "rev-vdW-DF2 relaxation of a slab in our DFT code, 8 runs (160 to 168 atoms): 303 to 665 s each on 16 vCPUs (AMD EPYC, Intel Xeon).", "rev-vdW-DF2 single point on a slab in our DFT code, with a search for lower electronic states, 3 runs (160 to 168 atoms): 145 to 2,612 s each on 16 vCPUs (AMD EPYC, Intel Xeon).", "a search for a fragment's poses with the learned potential PET-MAD (108 atoms): 665 s on 16 vCPUs (Intel Xeon).", "a search for a fragment's poses among spectators with the learned potential PET-MAD (168 atoms): 940 s on 16 vCPUs (AMD EPYC).", "r²SCAN+rVV10 single point on a slab in our DFT code, with a search for lower electronic states, 2 runs (160 to 168 atoms): 426 to 1,384 s each on 16 vCPUs (AMD EPYC, Intel Xeon).", "optB88-vdW single point on a slab in our DFT code, with a search for lower electronic states, 2 runs (160 to 168 atoms): 123 to 142 s each on 16 vCPUs (AMD EPYC).", "RPBE single point on a slab in our DFT code, with a search for lower electronic states, 2 runs (160 to 168 atoms): 132 to 175 s each on 16 vCPUs (AMD EPYC, Intel Xeon).", "rev-vdW-DF2 force constants of an adsorbate by finite differences in our DFT code, 2 runs (168 atoms): 842 to 2,531 s each on 16 vCPUs (AMD EPYC, Intel Xeon)."]}